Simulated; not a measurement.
{"formula": "MnNbO3F", "space_group": "P2_1/m", "property": "band gap", "method": {"name": "HSE06, without phonons or spin–orbit coupling", "program": "dft", "known_error": "In our tests on 44 magnetic insulators of 3d metals, HSE06 missed the measured gap, mostly an edge of absorption, by 0.7 eV on average, and was usually too wide."}, "notes": ["Whether the gap is direct is judged in the zone of the magnetic cell, which is twice as large as the crystal's primitive cell and folds its bands.", "Excitations within a partly filled d shell can absorb light far below this gap.", "The remaining notes are on the crystal's structure and ground state.", "r²SCAN+U can choose the wrong magnetic order, or give one to a crystal that really has none."], "values": {"band_gap_eV": 3.74, "gap_type": "indirect", "least_direct_gap_eV": 3.81, "sizes_of_the_largest_moments_within_atomic_spheres_μB": {"Mn": 4.13}}, "structure": {"cell": {"a": 6.529, "b": 3.695, "c": 6.894, "beta": 111.55}, "sites": [["Mn", "2e", 0.1476, 0.25, 0.2027], ["Nb", "2e", 0.3303, 0.25, 0.783], ["O", "2e", 0.0947, 0.25, 0.8808], ["O", "2e", 0.1954, 0.25, 0.5087], ["O", "2e", 0.5757, 0.25, 0.14], ["F", "2e", 0.6493, 0.25, 0.7556]], "relaxed_in": "r²SCAN+U (U = 1.7 eV on Mn)", "starting_structure": "a calculated one from the Open Quantum Materials Database"}, "ground_state": {"method": "r²SCAN+U", "program": "dft", "energy_above_hull_meV_per_atom": 35, "band_gap_eV": 2.76, "magnetic_order": "antiferromagnetic"}, "notes_on_the_results": {"notes": ["The remaining notes are on the crystal's structure and ground state.", "The crystal's relaxation began in space group P-1 with 12 atoms in the primitive cell, and ended within 0.03 Å of the higher symmetry of space group P2_1/m."]}, "run_times": {"this_property": ["HSE06 single point with band energies (24 atoms, 24 k-points, bands at 10 k-points, spin-polarised): 53 s on 16 vCPUs (AMD EPYC)."]}}